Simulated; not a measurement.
{"formula": "K2UO2(C2O4)(SO4)·3H2O", "space_group": "P-1", "property": "band gap", "method": {"name": "HSE06, without phonons or spin–orbit coupling, but for the values that name the coupling", "program": "dft", "known_error": ""}, "notes": ["The change that spin–orbit coupling makes to the gap is from HSE06 made self-consistent with it.", "Coordinates of k are in the reciprocal axes of the conventional cell."], "values": {"band_gap_eV": 3.75, "gap_type": "direct", "valence_top_at": "zone-boundary point k = (0, 0.5, 0.5)", "conduction_bottom_at": "zone-boundary point k = (0, 0.5, 0.5)", "least_direct_gap_eV": 3.75, "band_gap_with_spin_orbit_eV": 3.53, "gap_type_with_spin_orbit": "indirect, but nearly direct", "conduction_bottom_with_spin_orbit_at": "zone-boundary point k = (0.5, 0.5, 0)", "least_direct_gap_with_spin_orbit_eV": 3.55}, "structure": {"cell": {"a": 5.767, "b": 9.521, "c": 11.844, "alpha": 89.15, "beta": 85.33, "gamma": 82.14}, "sites": [["K", "2i", 0.2067, 0.3519, 0.0729], ["K", "2i", 0.2455, 0.9845, 0.8577], ["U", "2i", 0.2268, 0.7663, 0.3976], ["H", "2i", -0.0152, 0.2323, 0.3079], ["H", "2i", 0.1653, 0.4462, 0.7755], ["H", "2i", 0.1878, 0.1125, 0.2829], ["H", "2i", 0.3483, 0.643, 0.7977], ["H", "2i", 0.372, 0.4388, 0.8529], ["H", "2i", 0.5528, 0.2633, 0.2973], ["C", "2i", 0.0305, 0.5179, 0.5597], ["C", "2i", 0.5003, 0.9601, 0.5566], ["S", "2i", 0.2667, 0.7696, 0.094], ["O", "2i", 0.0292, 0.562, 0.3614], ["O", "2i", 0.0472, 0.13, 0.5636], ["O", "2i", 0.0567, 0.1671, 0.2492], ["O", "2i", 0.0731, 0.8081, 0.0219], ["O", "2i", 0.1341, 0.6245, 0.5679], ["O", "2i", 0.1661, 0.8136, 0.2146], ["O", "2i", 0.212, 0.4851, 0.8439], ["O", "2i", 0.3452, 0.6161, 0.0949], ["O", "2i", 0.4134, 0.8466, 0.5611], ["O", "2i", 0.4116, 0.9849, 0.3641], ["O", "2i", 0.4523, 0.715, 0.7826], ["O", "2i", 0.463, 0.849, 0.0632], ["O", "2i", 0.5013, 0.3396, 0.6387]], "relaxed_in": "r²SCAN+U (U = 1 eV on uranium)", "starting_structure": "a measured one from the Crystallography Open Database"}, "ground_state": {"method": "r²SCAN+U", "program": "dft", "energy_above_hull_meV_per_atom": 33, "band_gap_eV": 2.3, "band_gap_with_spin_orbit_eV": 2.01, "magnetic_order": "none"}, "notes_on_the_results": {"notes": ["The conduction bands are as low at the zone-boundary point k = (0.5, 0, 0), to within 0.01 eV.", "A uranyl group also absorbs light from about 2.5 eV (Skrodzki et al., 2018, Sci. Rep. 8, 11629), by an excitation within the group, which a band gap leaves out."]}, "run_times": {"this_property": ["HSE06 single point with band energies, 2 runs (50 atoms, 16 k-points): 5.3 min (bands at 5 k-points) and 5.7 min (bands at 4 k-points) on 32 vCPUs (Intel Xeon).", "HSE06 single point with band energies (50 atoms, 6 k-points, bands at 6 k-points): 7.0 min on 16 vCPUs (Intel Xeon).", "r²SCAN single point, 2 runs (50 atoms): 24 s (16 k-points) and 33 s (72 k-points) on 16 vCPUs (Intel Xeon).", "r²SCAN single point with band energies, 2 runs (50 atoms, 16 k-points): 47 s (bands at 31 k-points) and 65 s (bands at 90 k-points) on 16 vCPUs (Intel Xeon).", "r²SCAN+SOC single point with band energies (50 atoms, 12 k-points, with a search for the band edges over many further k-points): 48 s on 16 vCPUs (Intel Xeon).", "HSE06+SOC single point with band energies (50 atoms, 6 k-points, bands at 2 k-points): 51 min on 32 vCPUs (Intel Xeon).", "Together these used 36 vCPU-hours.", "Of these, the runs added for a hybrid functional (methods run: HSE06) used 2.8 vCPU-hours.", "Of these, the runs added for HSE06 with spin–orbit coupling (methods run: r²SCAN, HSE06, r²SCAN+SOC, HSE06+SOC) used 33 vCPU-hours.", "A calculation may also rest on runs that weren't added for it."]}}